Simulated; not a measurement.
{"formula": "Sr3AgBiO6", "space_group": "R-3c", "property": "lattice thermal conductivity", "of": {"temperature_K": 300}, "method": {"name": "the phonons' Boltzmann equation with three-phonon, four-phonon and isotope scattering, and wave-like tunnelling between branches, on forces from r²SCAN", "program": "The DFT code, phono3py 4.13 and FourPhonon 1.3, with our own scripts for the force constants", "known_error": "In our test of r²SCAN near 300 K on 7 crystals with such strongly damped phonons, it was typically a factor of 1.4 from the measured value, and mostly too low."}, "notes": ["The crystal is taken as perfectly ordered, and any mixing of its elements on one kind of site, as in a solid solution, would usually lower the conductivity, and greatly if their masses differ widely.", "The conductivity is a mean over directions, for the perfect lattice as it is at 0 K, whether or not that survives to this temperature.", "The force constants were fitted to the forces in 64 randomly displaced supercells, with Born charges found by perturbation theory with r²SCAN.", "The strongest bonds set the cubic forces' share, which says little of a loosely held atom.", "The carriers' medians are weighted by the heat that each mode carries, and that of the free path needn't be the product of the other two. These medians follow whichever modes still carry the heat, so more scattering can raise them.", "Branches are counted from the lowest at each wavevector.", "The phonons' mesh has 375 wavevectors, and a listed mode's share of the heat is that of all its equivalent wavevectors together. The modes nearest Γ also stand for the longer waves that the mesh misses, so their shares, and those of the lowest frequencies, depend on the mesh. The four-phonon rates are sampled at random, so the lifetime and share of a mode that is scattered mostly that way can be far off.", "Tunnelling between branches is in the conductivity, and is left out of the shares of the heat and of the medians.", "Wavevectors q are in the reciprocal axes of the conventional cell.", "The vibrations are calculated without spin–orbit coupling, which can shift them with such heavy atoms.", "The remaining notes are on the crystal's structure and ground state.", "r²SCAN puts Cu's and Ag's filled d levels too high, so such a compound's gap is typically 0.8 to 1.5 eV too narrow, and can close."], "caution": "Some of these results are doubtful; see the notes after them.", "structure": {"cell": {"a": 9.912, "c": 12.046}, "sites": [["Ag", "6a", 0, 0, 0.25], ["Sr", "18e", 0.3471, 0, 0.25], ["Bi", "6b", 0, 0, 0], ["O", "36f", 0.0297, 0.1893, 0.4013]], "relaxed_in": "r²SCAN", "starting_structure": "a guess, made by putting other elements into another crystal's structure, and relaxing or resizing it with learned potentials"}, "values": {"conductivity_W_per_m_K": 1.6, "conductivity_by_axis_W_per_m_K": {"a": 1.4, "b": 1.4, "c": 2.0}, "isotopically_pure_conductivity_W_per_m_K": 1.6, "conductivity_in_100_nm_grains_W_per_m_K": 1.4, "conductivity_by_axis_within_one_100_nm_grain_W_per_m_K": {"a": 1.2, "b": 1.2, "c": 1.7}, "frequency_below_which_heat_is_carried_in_100_nm_grains_cm-1": {"50%": 66, "90%": 232}, "percent_of_heat_by_the_lowest_three_branches_in_100_nm_grains": 39, "lattice_thermal_diffusivity_mm2_per_s": 0.7, "isochoric_heat_capacity_MJ_per_m3_K": 2.31, "heat_carriers": {"median_free_path_nm": 11, "median_speed_km_per_s": 2.1, "median_lifetime_ps": 3.6, "percent_of_heat_capacity_that_carries_half_the_heat": 0.75}, "frequency_below_which_heat_is_carried_cm-1": {"50%": 44, "90%": 181}, "percent_of_heat_by_frequency_cm-1": {"0 to 50": 51, "50 to 100": 26, "100 to 150": 10, "150 to 200": 4, "200 to 250": 2, "250 to 300": 2, "300 to 350": 1, "over 350": 4}, "percent_of_heat_by_branch": {"1": 18, "2": 22, "3": 10, "4": 0, "5": 4, "6": 3, "7 to 66": 42}, "modes_that_carry_the_most_heat": [{"branch": 2, "at": "q = (1/5, 0, 0)", "equivalent_wavevectors": 6, "frequency_cm-1": 19, "speed_km_per_s": 2.4, "lifetime_ps": 26, "percent_of_heat": 5.0}, {"branch": 1, "at": "q = (1/5, 0, 0)", "equivalent_wavevectors": 6, "frequency_cm-1": 17, "speed_km_per_s": 2.2, "lifetime_ps": 30, "percent_of_heat": 4.7}, {"branch": 2, "at": "q = (0, 1/5, 1/5)", "equivalent_wavevectors": 6, "frequency_cm-1": 26, "speed_km_per_s": 2.5, "lifetime_ps": 27, "percent_of_heat": 4.5}, {"branch": 2, "at": "q = (1/5, 0, 1/5)", "equivalent_wavevectors": 6, "frequency_cm-1": 26, "speed_km_per_s": 2.6, "lifetime_ps": 25, "percent_of_heat": 4.5}, {"branch": 3, "at": "q = (0, 0, 1/5)", "equivalent_wavevectors": 2, "frequency_cm-1": 30, "speed_km_per_s": 5.3, "lifetime_ps": 18, "percent_of_heat": 3.9}, {"branch": 3, "at": "q = (1/5, 0, 0)", "equivalent_wavevectors": 6, "frequency_cm-1": 33, "speed_km_per_s": 3.6, "lifetime_ps": 8.3, "percent_of_heat": 3.6}, {"branch": 1, "at": "q = (0, 1/5, 1/5)", "equivalent_wavevectors": 6, "frequency_cm-1": 21, "speed_km_per_s": 2.1, "lifetime_ps": 23, "percent_of_heat": 2.5}, {"branch": 1, "at": "q = (0, 0, 1/5)", "equivalent_wavevectors": 2, "frequency_cm-1": 14, "speed_km_per_s": 2.5, "lifetime_ps": 52, "percent_of_heat": 2.4}], "heat_capacity_weighted_anharmonic_linewidth_percent_of_frequency": 5.1, "cubic_forces_at_classical_thermal_displacements_percent_of_harmonic": 18, "four_phonon_percent_of_heat_carrying_phonons_scattering": 20, "tunnelling_percent_of_conductivity": 27}, "ground_state": {"method": "r²SCAN", "program": "dft", "energy_above_hull_meV_per_atom": 3, "magnetic_order": "none"}, "notes_on_the_results": {"notes": ["The conductivity would be 21% higher without four-phonon scattering, and unchanged in the relaxation-time approximation.", "Our own correction for the longest sound waves, which phono3py's mesh samples poorly, gives 11% of the conductivity.", "The grains' walls are taken to scatter every phonon. The conductivity in grains includes 0.43 W/(m K) of tunnelling, which was calculated again with the walls' scattering added to the modes' widths. The values by axis within one grain include tunnelling.", "Tunnelling isn't calculated again for the mean values without four-phonon scattering and with one isotope of each element, but is held at 0.43 W/(m K).", "By the fitted force constants, the lowest optical mode at Γ is 46 cm⁻¹, moving the atoms mostly perpendicular to c, with 94% of its kinetic energy on Ag; and the lowest mode of the waves that double the cell, at q = (1/2, 0, 1/2), is 43 cm⁻¹, moving the atoms mostly perpendicular to c, with 81% of its kinetic energy on Ag and 14% on Sr. A mode can be low because its atoms are heavy, so these shares needn't show which atom is held most loosely.", "At 300 K its phonons are strongly damped. Heat then also shifts their frequencies, which is left out, and can change the value by a third or more.", "A separate calculation of its harmonic spectrum, by frozen waves, found no imaginary mode at its own wavevectors."]}, "run_times": {"this_property": ["Drawing of randomly displaced supercells: 2 s on 4 vCPUs (AMD EPYC).", "r²SCAN single point, 68 runs: from 10 s (88 atoms, 4 k-points) to 58 s (110 atoms, 12 k-points) on 16 vCPUs (AMD EPYC), summing to 27 min.", "r²SCAN DFPT permittivity and Born charges with their ground state (22 atoms, 54 k-points, further k-points of its own for the field's response): 38 s on 16 vCPUs (AMD EPYC).", "phono3py and FourPhonon, phonon Boltzmann transport with three-phonon scattering and randomly sampled four-phonon processes, after a fit of force constants to given forces (22 atoms, 375 three-phonon q-points): 5.4 min on 16 vCPUs (AMD EPYC).", "Together these used 8.7 vCPU-hours."]}}